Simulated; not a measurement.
{"material": "amorphous Ca₃₆Al₃₃Si₃₁ oxide", "nominal_atomic_percent": {"Al": 13.33, "Ca": 14.55, "O": 59.6, "Si": 12.53}, "how_its_cells_were_made": "The learned potential PET-MAD-S 1.6 cooled 6 melts of about 103 atoms (starting temperature 3900 to 4100 K) at 86 to 91 K/ps, with its pressure corrected to DFT's, to 45% of their starting temperature, and then to 300 K in a few ps. VASP, in r²SCAN+rVV10 without spin, then relaxed each glass's atoms and volume at 0 K. Springs kept the hot anions from pairing. So fast a quench leaves more disorder than a real glass has, and the composition may really crystallise or unmix.", "cell": "Number 2 of 6. One cell's values scatter about the glass's.", "atoms_in_the_cell": {"Al": 14, "Ca": 15, "O": 62, "Si": 13}, "structure": {"method": "A learned potential's quench, last relaxed in r²SCAN+rVV10 by our DFT code.", "cubic_cell_side_angstrom": 11.223, "positions_angstrom": {"Al": [[6.88, 2.12, 0.77], [1.31, 1.41, 5.93], [9.84, 7.68, 9.04], [10.54, 5.53, 10.74], [10.71, 0.46, 7.98], [2.63, 3.64, 3.96], [0.11, 10.37, 3.35], [5.49, 8.11, 5.49], [1.67, 1.02, 10.31], [1.12, 8.87, 8.25], [10.43, 2.55, 10.36], [10.53, 7.52, 1.94], [7.99, 4.51, 5.65], [5.61, 2.23, 9.48]], "Ca": [[9.79, 7.36, 5.69], [10.3, 2.41, 4.56], [6.68, 1.91, 3.88], [4.77, 4.51, 1.09], [0.15, 4.4, 7.76], [7.6, 9.59, 8.16], [5.2, 10.2, 11.13], [2.46, 6.8, 5.7], [4.94, 2.57, 6.51], [8.36, 9.68, 2.47], [2.08, 7.39, 10.86], [8.4, 4.89, 2.8], [1.11, 3.89, 1.28], [10.3, 10.25, 10.75], [3.3, 10.72, 4.66]], "O": [[5.92, 0.6, 5.81], [7.35, 10.95, 3.88], [4.17, 1.45, 3.9], [10.53, 2.07, 0.81], [6.89, 9.18, 6.0], [9.38, 10.84, 8.64], [5.9, 4.63, 3.12], [10.67, 9.27, 2.02], [1.45, 2.66, 4.74], [1.81, 10.38, 2.77], [9.06, 5.08, 0.34], [8.97, 8.02, 7.63], [2.31, 4.18, 8.52], [10.93, 6.8, 3.48], [4.53, 3.52, 10.03], [5.34, 9.14, 9.13], [10.49, 6.08, 9.11], [10.68, 9.36, 4.77], [8.85, 4.13, 7.15], [0.98, 11.16, 5.01], [1.83, 5.15, 3.43], [6.82, 6.41, 0.17], [7.64, 5.06, 9.27], [3.06, 3.06, 2.28], [3.82, 10.17, 7.23], [2.84, 1.25, 6.72], [6.83, 8.99, 0.86], [3.1, 9.2, 0.63], [6.81, 3.81, 0.26], [4.74, 1.21, 8.38], [2.8, 5.12, 11.11], [8.35, 5.94, 4.79], [5.47, 2.17, 1.8], [8.18, 2.15, 1.98], [6.22, 4.41, 5.8], [5.07, 6.65, 4.65], [8.83, 11.2, 0.86], [0.1, 4.02, 10.45], [0.1, 1.25, 9.51], [9.01, 2.81, 9.44], [8.31, 3.2, 4.55], [3.91, 4.28, 4.95], [0.11, 8.58, 9.61], [10.67, 4.19, 3.13], [2.73, 8.32, 8.75], [0.29, 5.36, 5.58], [3.6, 0.43, 1.39], [2.17, 8.91, 5.19], [0.61, 8.04, 6.79], [6.3, 1.16, 10.68], [0.7, 10.39, 7.35], [6.67, 2.88, 8.23], [8.75, 8.12, 10.43], [2.6, 0.05, 9.24], [0.14, 6.58, 0.68], [8.72, 7.41, 1.76], [4.5, 7.74, 6.91], [2.27, 2.57, 10.76], [1.23, 11.11, 0.33], [11.05, 1.76, 6.81], [10.25, 0.62, 3.03], [5.13, 9.52, 4.44]], "Si": [[2.38, 10.48, 1.29], [4.17, 8.8, 8.09], [0.26, 5.34, 3.95], [2.92, 3.9, 9.97], [5.33, 5.05, 4.57], [7.75, 7.76, 0.45], [4.02, 1.71, 2.33], [9.48, 1.19, 1.68], [6.37, 10.46, 5.06], [7.6, 5.07, 10.87], [0.76, 9.52, 5.78], [3.47, 0.37, 7.94], [8.05, 3.68, 8.48]]}}, "density": {"method": "The volume that VASP's r²SCAN+rVV10 gave after the learned potential's quench.", "known_error": "It was 4% from the measured density (root mean square) in 45 oxide glasses and dense films.", "g_per_cm3": 2.74}, "thermal_conductivity": {"method": "Calculated by the harmonic theory of Allen and Feldman, in r²SCAN+rVV10 without spin, by our plane-wave PAW DFT code. That relaxed the cell's atoms again at its volume, to 0.003 eV/Å, and found its force constants by perturbation theory, at 500 eV and Γ. They were interpolated to 4×4×4 wavevectors, with the long-ranged forces of the Born charges. A mode's diffusivity sums its couplings to the others by the heat flux, and we gave that sum's delta function a Gaussian's standard deviation of 1.2 meV, which is four spacings of the lower half of the modes. The modes have Bose–Einstein statistics, and the structure is frozen at every temperature. Anharmonicity, the long free paths of sound waves, any electrons' heat and a film's interfaces are left out.", "known_error": "It usually reads low, and it failed its check on films. For about 55 bulk oxide glasses at room temperature, it gave a median 0.8 of the measured value, and 0.65 to 1.1 for eight in ten. About a quarter of those were measured as diffusivities, which we multiplied by our own heat capacities. For 19 oxide and nitride films the median was 0.8 too, but that range was 0.5 to 1.6, and it predicted the changes between one laboratory's films no better than assuming none. In–Zn and In–Ga–Zn oxides read 0.45 to 0.75, and no oxide of Hf or Zr could be checked. Other temperatures are nearly unchecked, and the cold values can be much lower still, as Si₃N₄'s was at 100 K.", "at_300_k_w_per_m_k": 0.854, "along_x_y_and_z_at_300_k_w_per_m_k": [0.877, 0.84, 0.846], "by_temperature_w_per_m_k": {"100 K": 0.442, "150 K": 0.611, "200 K": 0.722, "250 K": 0.799, "300 K": 0.854, "400 K": 0.926, "500 K": 0.967, "600 K": 0.993}}, "dielectric_response": {"method": "Perturbation theory in r²SCAN+rVV10 by our DFT code, on a shifted 2×2×2 mesh, with the ions' part from the harmonic modes at Γ. One soft mode can dominate that part in a cell.", "known_error": "These weren't themselves checked against measurements. In 356 oxide cells both constants were a median 2% above those of a method in VASP, whose static constant erred by about 25% against measured oxides. That one was 1.6 to 1.8 times too high for five of nine films with much La or Zr, and only 0.4 to 0.6 of the four highest measured constants, those of Nb₂O₅, SrTa₂O₆, LaLuO₃ and a bismuth borate.", "electronic_dielectric_constant": 2.63, "static_dielectric_constant": 7.95, "mean_born_charges_e": {"Al": 2.58, "Ca": 2.35, "O": -1.78, "Si": 2.99}}, "run_times": ["r²SCAN+rVV10 relaxation, perturbation theory with a field and Allen–Feldman sums in our DFT code (104 atoms): 507 s on 16 vCPUs (AMD EPYC)."]}